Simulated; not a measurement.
{"series": "on β-Si₃N₄(0001) with 6.0 NH₂ and 6.0 NH per nm²: M(OEt)₅ binds at N–H and loses OEt as EtOH", "what_changes": "the central atom M", "about": "These values are gathered from the members' own records, and the series may have further members that aren't given here. A pair of members is compared in the methods that have both. The methods disagree on it if two put it in opposite orders, each by more than any stated margin, and it's otherwise too close to tell if one is within that margin. Signs are counted likewise. A percentage is null where the mean size is within the margin. Agreement between methods doesn't show that they're right.", "quantities": [{"quantity": "the barrier from the lowest earlier minimum on the surface to the saddle, in eV", "methods_and_checks": ["Plane-wave PAW DFT on slabs in VASP 6.6.1, with no zero-point terms. A learned potential proposed the structures, r²SCAN+rVV10 converged them, and any other method is a single point on those. This sort of step missed our check against measurements. Against 4 measured apparent activation energies, of silanes with silica's OH and of water with Al–CH₃, with zero-point terms added, r²SCAN+rVV10 was off by 0.27 eV on average (31% of their mean size), and too low in 2. On the same structures the error was 0.26 eV (30%) in HSE06-D3(BJ), 0.28 eV (33%) in rev-vdW-DF2, 0.48 eV (56%) in RPBE. Of 5 differences over 0.3 eV between those cases, r²SCAN+rVV10 had the right sign in 3, and was off by 0.45 eV (55%) on average. One reference was measured in supercritical CO₂, and one is our slope through two measured rates. No barrier of a metal precursor, or on a nitride, was checked. As a rough test of energies, one molecule's ligand exchanges in r²SCAN+rVV10 released this share of a whole cycle's measured heat, which includes the film's condensation: 72% for Al₂O₃. These checks, and any counts of repeated searches, are from calculations in our DFT code, another code. On our DFT code's structures for 81 cases, VASP's barriers and energies differed from that code's by a mean 0.016 eV in r²SCAN+rVV10 (1.4% of their mean size), by 0.009 eV or less in HSE06-D3(BJ) and RPBE (under 1%), and by 0.031 eV in rev-vdW-DF2 (3%). In the 38 quickest of 64 cases that were repeated whole, r²SCAN+rVV10's values differed by a median 0.013 eV (1%). But three of those searches ended with another path or site, and had values up to fourfold, or 1.5 eV, apart. RPBE has no dispersion term, so can put a state that dispersion binds, as it does a large adsorbed molecule, far too high. The methods' agreement is therefore also counted without it. A value “on a cluster” is a hybrid's on the slab, corrected to the named method on a cluster that is cut from it, and so isn't independent of that hybrid's."], "members": [{"member": "Nb (monomer)", "r²SCAN+rVV10": 0.85, "HSE06-D3(BJ)": 0.84, "rev-vdW-DF2": 0.81, "RPBE": 0.85, "ωB97M-V on a cluster": 0.95}, {"member": "Ta (monomer)", "r²SCAN+rVV10": 0.87, "HSE06-D3(BJ)": 0.84, "rev-vdW-DF2": 0.79, "RPBE": 0.71, "ωB97M-V on a cluster": 0.95}], "agreement": {"margin": 0.03, "all methods but RPBE and ωB97M-V on a cluster": {"on_each_member's_sign": {"agree": 2, "disagree": 0}, "on_each_pair's_order": {"agree": 0, "disagree": 0, "too_close_to_tell": 1}}, "all methods": {"on_each_member's_sign": {"agree": 2, "disagree": 0}, "on_each_pair's_order": {"agree": 0, "disagree": 0, "too_close_to_tell": 1}}, "HSE06-D3(BJ) against r²SCAN+rVV10": {"on_each_member's_sign": {"agree": 2, "disagree": 0}, "on_each_pair's_order": {"agree": 0, "disagree": 0, "too_close_to_tell": 1}, "mean_difference": -0.02, "mean_absolute_difference_as_percent_of_the_mean_size": 2.3, "mean_absolute_difference_in_changes_between_members_as_percent_of_their_mean_size": null}, "rev-vdW-DF2 against r²SCAN+rVV10": {"on_each_member's_sign": {"agree": 2, "disagree": 0}, "on_each_pair's_order": {"agree": 0, "disagree": 0, "too_close_to_tell": 1}, "mean_difference": -0.06, "mean_absolute_difference_as_percent_of_the_mean_size": 7.0, "mean_absolute_difference_in_changes_between_members_as_percent_of_their_mean_size": null}, "RPBE against r²SCAN+rVV10": {"on_each_member's_sign": {"agree": 2, "disagree": 0}, "on_each_pair's_order": {"agree": 0, "disagree": 0, "too_close_to_tell": 1}, "mean_difference": -0.08, "mean_absolute_difference_as_percent_of_the_mean_size": 9.3, "mean_absolute_difference_in_changes_between_members_as_percent_of_their_mean_size": null}, "ωB97M-V on a cluster against r²SCAN+rVV10": {"on_each_member's_sign": {"agree": 2, "disagree": 0}, "on_each_pair's_order": {"agree": 0, "disagree": 0, "too_close_to_tell": 1}, "mean_difference": 0.09, "mean_absolute_difference_as_percent_of_the_mean_size": 10.5, "mean_absolute_difference_in_changes_between_members_as_percent_of_their_mean_size": null}}}, {"quantity": "the largest rise on the whole way from the reactants to the products, any desorption included, in eV", "methods_and_checks": ["Plane-wave PAW DFT on slabs in VASP 6.6.1, with no zero-point terms. A learned potential proposed the structures, r²SCAN+rVV10 converged them, and any other method is a single point on those. This sort of step missed our check against measurements. Against 4 measured apparent activation energies, of silanes with silica's OH and of water with Al–CH₃, with zero-point terms added, r²SCAN+rVV10 was off by 0.27 eV on average (31% of their mean size), and too low in 2. On the same structures the error was 0.26 eV (30%) in HSE06-D3(BJ), 0.28 eV (33%) in rev-vdW-DF2, 0.48 eV (56%) in RPBE. Of 5 differences over 0.3 eV between those cases, r²SCAN+rVV10 had the right sign in 3, and was off by 0.45 eV (55%) on average. One reference was measured in supercritical CO₂, and one is our slope through two measured rates. No barrier of a metal precursor, or on a nitride, was checked. As a rough test of energies, one molecule's ligand exchanges in r²SCAN+rVV10 released this share of a whole cycle's measured heat, which includes the film's condensation: 72% for Al₂O₃. These checks, and any counts of repeated searches, are from calculations in our DFT code, another code. On our DFT code's structures for 81 cases, VASP's barriers and energies differed from that code's by a mean 0.016 eV in r²SCAN+rVV10 (1.4% of their mean size), by 0.009 eV or less in HSE06-D3(BJ) and RPBE (under 1%), and by 0.031 eV in rev-vdW-DF2 (3%). In the 38 quickest of 64 cases that were repeated whole, r²SCAN+rVV10's values differed by a median 0.013 eV (1%). But three of those searches ended with another path or site, and had values up to fourfold, or 1.5 eV, apart. RPBE has no dispersion term, so can put a state that dispersion binds, as it does a large adsorbed molecule, far too high. The methods' agreement is therefore also counted without it. A value “on a cluster” is a hybrid's on the slab, corrected to the named method on a cluster that is cut from it, and so isn't independent of that hybrid's."], "members": [{"member": "Nb (monomer)", "r²SCAN+rVV10": 1.27, "HSE06-D3(BJ)": 1.05, "rev-vdW-DF2": 1.12, "RPBE": 1.73, "ωB97M-V on a cluster": 1.18}, {"member": "Ta (monomer)", "r²SCAN+rVV10": 1.27, "HSE06-D3(BJ)": 1.05, "rev-vdW-DF2": 1.11, "RPBE": 1.51, "ωB97M-V on a cluster": 1.18}], "agreement": {"margin": 0.03, "all methods but RPBE and ωB97M-V on a cluster": {"on_each_member's_sign": {"agree": 2, "disagree": 0}, "on_each_pair's_order": {"agree": 0, "disagree": 0, "too_close_to_tell": 1}}, "all methods": {"on_each_member's_sign": {"agree": 2, "disagree": 0}, "on_each_pair's_order": {"agree": 0, "disagree": 0, "too_close_to_tell": 1}}, "HSE06-D3(BJ) against r²SCAN+rVV10": {"on_each_member's_sign": {"agree": 2, "disagree": 0}, "on_each_pair's_order": {"agree": 0, "disagree": 0, "too_close_to_tell": 1}, "mean_difference": -0.22, "mean_absolute_difference_as_percent_of_the_mean_size": 17.3, "mean_absolute_difference_in_changes_between_members_as_percent_of_their_mean_size": null}, "rev-vdW-DF2 against r²SCAN+rVV10": {"on_each_member's_sign": {"agree": 2, "disagree": 0}, "on_each_pair's_order": {"agree": 0, "disagree": 0, "too_close_to_tell": 1}, "mean_difference": -0.155, "mean_absolute_difference_as_percent_of_the_mean_size": 12.2, "mean_absolute_difference_in_changes_between_members_as_percent_of_their_mean_size": null}, "RPBE against r²SCAN+rVV10": {"on_each_member's_sign": {"agree": 2, "disagree": 0}, "on_each_pair's_order": {"agree": 0, "disagree": 0, "too_close_to_tell": 1}, "mean_difference": 0.35, "mean_absolute_difference_as_percent_of_the_mean_size": 27.6, "mean_absolute_difference_in_changes_between_members_as_percent_of_their_mean_size": null}, "ωB97M-V on a cluster against r²SCAN+rVV10": {"on_each_member's_sign": {"agree": 2, "disagree": 0}, "on_each_pair's_order": {"agree": 0, "disagree": 0, "too_close_to_tell": 1}, "mean_difference": -0.09, "mean_absolute_difference_as_percent_of_the_mean_size": 7.1, "mean_absolute_difference_in_changes_between_members_as_percent_of_their_mean_size": null}}}, {"quantity": "the saddle's energy from the gas, in eV", "methods_and_checks": ["Plane-wave PAW DFT on slabs in VASP 6.6.1, with no zero-point terms. A learned potential proposed the structures, r²SCAN+rVV10 converged them, and any other method is a single point on those. This sort of step missed our check against measurements. Against 4 measured apparent activation energies, of silanes with silica's OH and of water with Al–CH₃, with zero-point terms added, r²SCAN+rVV10 was off by 0.27 eV on average (31% of their mean size), and too low in 2. On the same structures the error was 0.26 eV (30%) in HSE06-D3(BJ), 0.28 eV (33%) in rev-vdW-DF2, 0.48 eV (56%) in RPBE. Of 5 differences over 0.3 eV between those cases, r²SCAN+rVV10 had the right sign in 3, and was off by 0.45 eV (55%) on average. One reference was measured in supercritical CO₂, and one is our slope through two measured rates. No barrier of a metal precursor, or on a nitride, was checked. As a rough test of energies, one molecule's ligand exchanges in r²SCAN+rVV10 released this share of a whole cycle's measured heat, which includes the film's condensation: 72% for Al₂O₃. These checks, and any counts of repeated searches, are from calculations in our DFT code, another code. On our DFT code's structures for 81 cases, VASP's barriers and energies differed from that code's by a mean 0.016 eV in r²SCAN+rVV10 (1.4% of their mean size), by 0.009 eV or less in HSE06-D3(BJ) and RPBE (under 1%), and by 0.031 eV in rev-vdW-DF2 (3%). In the 38 quickest of 64 cases that were repeated whole, r²SCAN+rVV10's values differed by a median 0.013 eV (1%). But three of those searches ended with another path or site, and had values up to fourfold, or 1.5 eV, apart. RPBE has no dispersion term, so can put a state that dispersion binds, as it does a large adsorbed molecule, far too high. The methods' agreement is therefore also counted without it. A value “on a cluster” is a hybrid's on the slab, corrected to the named method on a cluster that is cut from it, and so isn't independent of that hybrid's."], "members": [{"member": "Nb (monomer)", "r²SCAN+rVV10": -0.52, "HSE06-D3(BJ)": -0.53, "rev-vdW-DF2": -0.33, "RPBE": 1.73, "ωB97M-V on a cluster": -0.46}, {"member": "Ta (monomer)", "r²SCAN+rVV10": -0.6, "HSE06-D3(BJ)": -0.65, "rev-vdW-DF2": -0.42, "RPBE": 1.51, "ωB97M-V on a cluster": -0.59}], "agreement": {"margin": 0.03, "all methods but RPBE and ωB97M-V on a cluster": {"on_each_member's_sign": {"agree": 2, "disagree": 0}, "on_each_pair's_order": {"agree": 1, "disagree": 0}}, "all methods": {"on_each_member's_sign": {"agree": 0, "disagree": 2}, "on_each_pair's_order": {"agree": 1, "disagree": 0}}, "HSE06-D3(BJ) against r²SCAN+rVV10": {"on_each_member's_sign": {"agree": 2, "disagree": 0}, "on_each_pair's_order": {"agree": 1, "disagree": 0}, "mean_difference": -0.03, "mean_absolute_difference_as_percent_of_the_mean_size": 5.4, "mean_absolute_difference_in_changes_between_members_as_percent_of_their_mean_size": 50.0}, "rev-vdW-DF2 against r²SCAN+rVV10": {"on_each_member's_sign": {"agree": 2, "disagree": 0}, "on_each_pair's_order": {"agree": 1, "disagree": 0}, "mean_difference": 0.185, "mean_absolute_difference_as_percent_of_the_mean_size": 33.0, "mean_absolute_difference_in_changes_between_members_as_percent_of_their_mean_size": 12.5}, "RPBE against r²SCAN+rVV10": {"on_each_member's_sign": {"agree": 0, "disagree": 2}, "on_each_pair's_order": {"agree": 1, "disagree": 0}, "mean_difference": 2.18, "mean_absolute_difference_as_percent_of_the_mean_size": 389.3, "mean_absolute_difference_in_changes_between_members_as_percent_of_their_mean_size": 175.0}, "ωB97M-V on a cluster against r²SCAN+rVV10": {"on_each_member's_sign": {"agree": 2, "disagree": 0}, "on_each_pair's_order": {"agree": 1, "disagree": 0}, "mean_difference": 0.035, "mean_absolute_difference_as_percent_of_the_mean_size": 6.2, "mean_absolute_difference_in_changes_between_members_as_percent_of_their_mean_size": 62.5}}}, {"quantity": "the adsorption energy, in eV", "methods_and_checks": ["Plane-wave PAW DFT on slabs in VASP 6.6.1, with no zero-point terms. A learned potential proposed the structures, r²SCAN+rVV10 converged them, and any other method is a single point on those. This sort of step missed our check against measurements. Against 4 measured apparent activation energies, of silanes with silica's OH and of water with Al–CH₃, with zero-point terms added, r²SCAN+rVV10 was off by 0.27 eV on average (31% of their mean size), and too low in 2. On the same structures the error was 0.26 eV (30%) in HSE06-D3(BJ), 0.28 eV (33%) in rev-vdW-DF2, 0.48 eV (56%) in RPBE. Of 5 differences over 0.3 eV between those cases, r²SCAN+rVV10 had the right sign in 3, and was off by 0.45 eV (55%) on average. One reference was measured in supercritical CO₂, and one is our slope through two measured rates. No barrier of a metal precursor, or on a nitride, was checked. As a rough test of energies, one molecule's ligand exchanges in r²SCAN+rVV10 released this share of a whole cycle's measured heat, which includes the film's condensation: 72% for Al₂O₃. These checks, and any counts of repeated searches, are from calculations in our DFT code, another code. On our DFT code's structures for 81 cases, VASP's barriers and energies differed from that code's by a mean 0.016 eV in r²SCAN+rVV10 (1.4% of their mean size), by 0.009 eV or less in HSE06-D3(BJ) and RPBE (under 1%), and by 0.031 eV in rev-vdW-DF2 (3%). In the 38 quickest of 64 cases that were repeated whole, r²SCAN+rVV10's values differed by a median 0.013 eV (1%). But three of those searches ended with another path or site, and had values up to fourfold, or 1.5 eV, apart. RPBE has no dispersion term, so can put a state that dispersion binds, as it does a large adsorbed molecule, far too high. The methods' agreement is therefore also counted without it. A value “on a cluster” is a hybrid's on the slab, corrected to the named method on a cluster that is cut from it, and so isn't independent of that hybrid's."], "members": [{"member": "Nb (monomer)", "r²SCAN+rVV10": -1.37, "HSE06-D3(BJ)": -1.37, "rev-vdW-DF2": -1.13, "RPBE": 0.88, "ωB97M-V on a cluster": -1.42}, {"member": "Ta (monomer)", "r²SCAN+rVV10": -1.46, "HSE06-D3(BJ)": -1.49, "rev-vdW-DF2": -1.21, "RPBE": 0.79, "ωB97M-V on a cluster": -1.54}], "agreement": {"margin": 0.03, "all methods but RPBE and ωB97M-V on a cluster": {"on_each_member's_sign": {"agree": 2, "disagree": 0}, "on_each_pair's_order": {"agree": 1, "disagree": 0}}, "all methods": {"on_each_member's_sign": {"agree": 0, "disagree": 2}, "on_each_pair's_order": {"agree": 1, "disagree": 0}}, "HSE06-D3(BJ) against r²SCAN+rVV10": {"on_each_member's_sign": {"agree": 2, "disagree": 0}, "on_each_pair's_order": {"agree": 1, "disagree": 0}, "mean_difference": -0.015, "mean_absolute_difference_as_percent_of_the_mean_size": 1.1, "mean_absolute_difference_in_changes_between_members_as_percent_of_their_mean_size": 33.3}, "rev-vdW-DF2 against r²SCAN+rVV10": {"on_each_member's_sign": {"agree": 2, "disagree": 0}, "on_each_pair's_order": {"agree": 1, "disagree": 0}, "mean_difference": 0.245, "mean_absolute_difference_as_percent_of_the_mean_size": 17.3, "mean_absolute_difference_in_changes_between_members_as_percent_of_their_mean_size": 11.1}, "RPBE against r²SCAN+rVV10": {"on_each_member's_sign": {"agree": 0, "disagree": 2}, "on_each_pair's_order": {"agree": 1, "disagree": 0}, "mean_difference": 2.25, "mean_absolute_difference_as_percent_of_the_mean_size": 159.0, "mean_absolute_difference_in_changes_between_members_as_percent_of_their_mean_size": 0.0}, "ωB97M-V on a cluster against r²SCAN+rVV10": {"on_each_member's_sign": {"agree": 2, "disagree": 0}, "on_each_pair's_order": {"agree": 1, "disagree": 0}, "mean_difference": -0.065, "mean_absolute_difference_as_percent_of_the_mean_size": 4.6, "mean_absolute_difference_in_changes_between_members_as_percent_of_their_mean_size": 33.3}}}, {"quantity": "the reaction energy, in eV", "methods_and_checks": ["Plane-wave PAW DFT on slabs in VASP 6.6.1, with no zero-point terms. A learned potential proposed the structures, r²SCAN+rVV10 converged them, and any other method is a single point on those. This sort of step missed our check against measurements. Against 4 measured apparent activation energies, of silanes with silica's OH and of water with Al–CH₃, with zero-point terms added, r²SCAN+rVV10 was off by 0.27 eV on average (31% of their mean size), and too low in 2. On the same structures the error was 0.26 eV (30%) in HSE06-D3(BJ), 0.28 eV (33%) in rev-vdW-DF2, 0.48 eV (56%) in RPBE. Of 5 differences over 0.3 eV between those cases, r²SCAN+rVV10 had the right sign in 3, and was off by 0.45 eV (55%) on average. One reference was measured in supercritical CO₂, and one is our slope through two measured rates. No barrier of a metal precursor, or on a nitride, was checked. As a rough test of energies, one molecule's ligand exchanges in r²SCAN+rVV10 released this share of a whole cycle's measured heat, which includes the film's condensation: 72% for Al₂O₃. These checks, and any counts of repeated searches, are from calculations in our DFT code, another code. On our DFT code's structures for 81 cases, VASP's barriers and energies differed from that code's by a mean 0.016 eV in r²SCAN+rVV10 (1.4% of their mean size), by 0.009 eV or less in HSE06-D3(BJ) and RPBE (under 1%), and by 0.031 eV in rev-vdW-DF2 (3%). In the 38 quickest of 64 cases that were repeated whole, r²SCAN+rVV10's values differed by a median 0.013 eV (1%). But three of those searches ended with another path or site, and had values up to fourfold, or 1.5 eV, apart. RPBE has no dispersion term, so can put a state that dispersion binds, as it does a large adsorbed molecule, far too high. The methods' agreement is therefore also counted without it. A value “on a cluster” is a hybrid's on the slab, corrected to the named method on a cluster that is cut from it, and so isn't independent of that hybrid's."], "members": [{"member": "Nb (monomer)", "r²SCAN+rVV10": -0.2, "HSE06-D3(BJ)": -0.4, "rev-vdW-DF2": -0.1, "RPBE": 0.99}, {"member": "Ta (monomer)", "r²SCAN+rVV10": -0.19, "HSE06-D3(BJ)": -0.43, "rev-vdW-DF2": -0.1, "RPBE": 0.93, "ωB97M-V on a cluster": -0.36}], "agreement": {"margin": 0.03, "all methods but RPBE and ωB97M-V on a cluster": {"on_each_member's_sign": {"agree": 2, "disagree": 0}, "on_each_pair's_order": {"agree": 0, "disagree": 0, "too_close_to_tell": 1}}, "all methods": {"on_each_member's_sign": {"agree": 0, "disagree": 2}, "on_each_pair's_order": {"agree": 0, "disagree": 0, "too_close_to_tell": 1}}, "HSE06-D3(BJ) against r²SCAN+rVV10": {"on_each_member's_sign": {"agree": 2, "disagree": 0}, "on_each_pair's_order": {"agree": 0, "disagree": 0, "too_close_to_tell": 1}, "mean_difference": -0.22, "mean_absolute_difference_as_percent_of_the_mean_size": 112.8, "mean_absolute_difference_in_changes_between_members_as_percent_of_their_mean_size": null}, "rev-vdW-DF2 against r²SCAN+rVV10": {"on_each_member's_sign": {"agree": 2, "disagree": 0}, "on_each_pair's_order": {"agree": 0, "disagree": 0, "too_close_to_tell": 1}, "mean_difference": 0.095, "mean_absolute_difference_as_percent_of_the_mean_size": 48.7, "mean_absolute_difference_in_changes_between_members_as_percent_of_their_mean_size": null}, "RPBE against r²SCAN+rVV10": {"on_each_member's_sign": {"agree": 0, "disagree": 2}, "on_each_pair's_order": {"agree": 0, "disagree": 0, "too_close_to_tell": 1}, "mean_difference": 1.16, "mean_absolute_difference_as_percent_of_the_mean_size": 592.3, "mean_absolute_difference_in_changes_between_members_as_percent_of_their_mean_size": null}}}]}